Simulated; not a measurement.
{"series": "Substitutes for Si, and its vacancy, at the Lomer edge dislocation (C core) in 3C-SiC", "what_changes": "the defect", "about": "These values are gathered from the members' own records, and the series may have further members that aren't given here. A pair of members is compared in the methods that have both. The methods disagree on it if two put it in opposite orders, each by more than any stated margin, and it's otherwise too close to tell if one is within that margin. Signs are counted likewise. A percentage is null where the mean size is within the margin. Agreement between methods doesn't show that they're right.", "quantities": [{"quantity": "the binding energy at the best place found, with the Fermi level at mid-gap unless a note says otherwise, in eV (positive for attraction)", "methods_and_checks": ["Plane-wave PAW DFT, on periodic arrays of dislocations 1 to 4 nm apart. r²SCAN relaxed the structures, and the other methods are single points. This kind of calculation missed its small check against measurements. In Si, r²SCAN binds neutral O 44% and neutral B 90% more strongly than measured, and neutral Au 53% more weakly, though measurements average over sites. A weaker check of sites, mostly against images of nitride alloys, passed with 9 of 10: in eight cases in GaN, AlN and diamond (four from one experiment) r²SCAN puts the solute on the observed side of the core, as its size alone would, and in GaN it picks the dislocation that gathers more Al, but not the one that gathers more Mg. Binding energies in other hosts, and the charge levels, are unchecked."], "members": [{"member": "vacancy", "note": "Its charge is +1 at the core and +2 in the perfect crystal. Its record lists doubts.", "r²SCAN": 2.89, "HSE06": 2.6, "dielectric-dependent r²SCAN hybrid": 2.92}, {"member": "Be", "note": "Its charge is 0 at the core and −1 in the perfect crystal. Its record lists doubts.", "r²SCAN": 1.06, "HSE06": 1.12, "dielectric-dependent r²SCAN hybrid": 0.97}, {"member": "B", "note": "Its charge is 0 at the core and −1 in the perfect crystal. Its record lists doubts.", "r²SCAN": 1.08, "HSE06": 1.11, "dielectric-dependent r²SCAN hybrid": 1.17}, {"member": "C", "note": "Its record lists doubts.", "r²SCAN": 1.9, "HSE06": 1.89, "dielectric-dependent r²SCAN hybrid": 1.95}, {"member": "N", "note": "Its charge is +1 at the core and +1 in the perfect crystal. The guest has left its site and is bonded to Si, as when it changes places with a neighbour, both at the core and in the perfect crystal. Its record lists doubts.", "r²SCAN": 2.13, "HSE06": 2.16, "dielectric-dependent r²SCAN hybrid": 2.18}, {"member": "Mg", "note": "Its charge is −1 at the core and −1 in the perfect crystal. Its record lists doubts.", "r²SCAN": 2.44, "HSE06": 2.45, "dielectric-dependent r²SCAN hybrid": 2.49}, {"member": "Al", "note": "Its charge is −1 at the core and −1 in the perfect crystal. Its record lists doubts.", "r²SCAN": 1.22, "HSE06": 1.22, "dielectric-dependent r²SCAN hybrid": 1.26}, {"member": "P", "note": "Its charge is +1 at the core and +1 in the perfect crystal. Its record lists doubts.", "r²SCAN": 0.65, "HSE06": 0.69, "dielectric-dependent r²SCAN hybrid": 0.67}, {"member": "Sc", "note": "Its charge is −1 at the core and −1 in the perfect crystal. Its record lists doubts.", "r²SCAN": 2.72, "HSE06": 2.74, "dielectric-dependent r²SCAN hybrid": 2.81}, {"member": "Ti", "note": "Its record lists doubts.", "r²SCAN": 1.31, "HSE06": 1.3, "dielectric-dependent r²SCAN hybrid": 1.34}, {"member": "V", "note": "Its charge is 0 at the core and +1 in the perfect crystal. Its record lists doubts.", "r²SCAN": 0.78, "HSE06": 0.94, "dielectric-dependent r²SCAN hybrid": 1.03}, {"member": "Cr", "note": "Its record lists doubts.", "r²SCAN": 0.69, "HSE06": 0.7, "dielectric-dependent r²SCAN hybrid": 0.73}, {"member": "Fe", "note": "Its charge is −1 at the core and −1 in the perfect crystal. Its record lists doubts.", "r²SCAN": 1.41, "HSE06": 1.5, "dielectric-dependent r²SCAN hybrid": 1.55}, {"member": "Ni", "note": "Its charge is −1 at the core and −1 in the perfect crystal. Its record lists doubts.", "r²SCAN": 1.03, "HSE06": 1.1, "dielectric-dependent r²SCAN hybrid": 1.13}, {"member": "Cu", "note": "Its charge is −1 at the core and 0 in the perfect crystal. Its record lists doubts."}, {"member": "Ga", "note": "Its charge is −1 at the core and −1 in the perfect crystal. Its record lists doubts.", "r²SCAN": 1.31, "HSE06": 1.34}, {"member": "Ge", "note": "Its record lists doubts.", "r²SCAN": 0.6, "HSE06": 0.6, "dielectric-dependent r²SCAN hybrid": 0.6}, {"member": "As", "note": "Its charge is +1 at the core and +1 in the perfect crystal. Its record lists doubts.", "r²SCAN": 0.09, "HSE06": 0.08, "dielectric-dependent r²SCAN hybrid": 0.07}, {"member": "Nb", "note": "Its charge is +1 at the core and +1 in the perfect crystal. Its record lists doubts.", "HSE06": 1.33, "dielectric-dependent r²SCAN hybrid": 1.37}, {"member": "Mo", "note": "Its charge is 0 at the core and +1 in the perfect crystal. Its record lists doubts.", "r²SCAN": 1.55, "HSE06": 1.46, "dielectric-dependent r²SCAN hybrid": 1.66}, {"member": "In", "note": "Its charge is −1 at the core and −1 in the perfect crystal. Its record lists doubts.", "r²SCAN": 2.61, "HSE06": 2.59, "dielectric-dependent r²SCAN hybrid": 2.66}, {"member": "Sn", "note": "Its record lists doubts.", "r²SCAN": 1.99, "HSE06": 1.96, "dielectric-dependent r²SCAN hybrid": 2.0}, {"member": "Ta", "note": "Its charge is +1 at the core and +1 in the perfect crystal. Its record lists doubts.", "r²SCAN": 1.33, "HSE06": 1.36, "dielectric-dependent r²SCAN hybrid": 1.36}, {"member": "W", "note": "Its charge is +1 at the core and +1 in the perfect crystal. Its record lists doubts.", "r²SCAN": 1.13, "HSE06": 1.14, "dielectric-dependent r²SCAN hybrid": 1.15}]}]}